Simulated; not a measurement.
{"formula": "Ag6Si2O7", "space_group": "C2/m", "property": "band gap", "method": {"name": "HSE06, without phonons or spin–orbit coupling, but for the values that name the coupling", "program": "dft", "known_error": "In our tests on 80 compounds of Cu or Ag, HSE06 missed the measured gap by 0.35 eV on average, and was usually too narrow."}, "values": {"band_gap_eV": 1.46, "gap_type": "direct", "valence_top_at": "Γ", "conduction_bottom_at": "Γ", "least_direct_gap_eV": 1.46, "band_gap_with_spin_orbit_eV": 1.45}, "structure": {"cell": {"a": 12.829, "b": 9.782, "c": 10.599, "beta": 105.9}, "sites": [["Ag", "4i", 0.4616, 0, 0.6298], ["Ag", "8j", 0.0065, 0.1529, 0.342], ["Ag", "8j", 0.0812, 0.3585, 0.1442], ["Ag", "8j", 0.1853, 0.1795, 0.8666], ["Ag", "8j", 0.2253, 0.3253, 0.6252], ["Si", "4i", 0.1052, 0, 0.1267], ["Si", "4i", 0.1997, 0, 0.6136], ["Si", "4i", 0.344, 0, 0.1244], ["O", "2a", 0, 0, 0], ["O", "4i", 0.2097, 0, 0.0651], ["O", "4i", 0.2482, 0, 0.7758], ["O", "4i", 0.2978, 0, 0.5423], ["O", "4i", 0.373, 0, 0.2842], ["O", "8j", 0.1103, 0.1363, 0.2144], ["O", "8j", 0.1131, 0.3613, 0.9307], ["O", "8j", 0.1253, 0.1367, 0.5665]], "relaxed_in": "r²SCAN", "starting_structure": "a measured one from the Crystallography Open Database"}, "ground_state": {"method": "r²SCAN", "program": "dft", "energy_above_hull_meV_per_atom": 23, "band_gap_eV": 0.51, "magnetic_order": "none"}, "notes_on_the_results": {"notes": ["The gap with spin–orbit coupling is HSE06's, less the 0.01 eV that the coupling takes from the gap in r²SCAN on this structure."]}, "run_times": {"this_property": ["HSE06 single point with band energies (45 atoms, 30 k-points, bands at 4 k-points): 98 s on 32 vCPUs (AMD EPYC).", "r²SCAN+SOC single point with band energies (45 atoms, 30 k-points, with a search for the band edges over many further k-points): 1.8 min on 16 vCPUs (AMD EPYC).", "Together these used 81 vCPU-minutes.", "Of these, the runs added for a study of the band edges with spin–orbit coupling (methods run: r²SCAN+SOC) used 28 vCPU-minutes.", "A calculation may also rest on runs that weren't added for it."]}}